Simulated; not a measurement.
{"formula": "Y2Zn12Ga5", "space_group": "R-3m", "property": "electric field gradients and quadrupole couplings", "method": {"name": "r²SCAN", "program": "dft", "known_error": "In our tests on 74 crystals, 83 quadrupole couplings of various elements lay typically 10% from the measured ones, and within 25% four times in five, though small ones can be far off."}, "notes": ["The gradients are for atoms at rest. Vzz is the tensor's principal value of largest size. A coupling is the size of eQVzz/h, for the isotope's tabulated quadrupole moment Q (Stone, IAEA, INDC(NDS)-0833, 2021). A site's number counts its element's sites in the structure's order."], "caution": "Some of these results are doubtful; see the notes after them.", "values": {"sites": {"Y": {"Vzz_1e21_V_per_m2": 0.15, "asymmetry": 0.0}, "Zn1": {"Vzz_1e21_V_per_m2": 3.07, "asymmetry": 0.52, "isotope": "67Zn", "quadrupole_coupling_size_MHz": 9.06, "highest_NQR_line_MHz": 2.59}, "Zn2": {"Vzz_1e21_V_per_m2": -1.13, "asymmetry": 0.22, "isotope": "67Zn", "quadrupole_coupling_size_MHz": 3.33, "highest_NQR_line_MHz": 0.989}, "Ga1": {"Vzz_1e21_V_per_m2": -10.3, "asymmetry": 0.0, "Vzz_axis": "along c (towards a neighbouring Ga)", "isotope": "69Ga", "quadrupole_coupling_size_MHz": 42.4, "highest_NQR_line_MHz": 21.2}, "Ga2": {"Vzz_1e21_V_per_m2": -3.16, "asymmetry": 0.6, "Vzz_axis": "at 36° to its shortest bond (to Zn)", "isotope": "69Ga", "quadrupole_coupling_size_MHz": 13.1, "highest_NQR_line_MHz": 6.9}}}, "structure": {"cell": {"a": 9.196, "c": 12.704}, "sites": [["Y", "6c", 0, 0, 0.3323], ["Zn", "18f", 0.3204, 0, 0], ["Zn", "18h", 0.1586, 0.8414, 0.4939], ["Ga", "6c", 0, 0, 0.0979], ["Ga", "9d", 0.5, 0, 0.5]], "relaxed_in": "r²SCAN", "starting_structure": "a calculated one from the Alexandria database"}, "ground_state": {"method": "r²SCAN", "program": "dft", "energy_above_hull_meV_per_atom": 79, "magnetic_order": "none"}, "notes_on_the_results": {"notes": ["By Löwdin's projections, Ga1's p orbital along the axis of Vzz holds 0.91 electrons, and the two across it 0.81 each on average; Ga2's p orbital along the axis of Vzz holds 1.14 electrons, and the two across it 1.01 each on average. These counts move charge from anions to cations, so they compare only between sites with like neighbours, and to about 0.03 electron. In our tests an imbalance of under 0.2 electron followed the gradient poorly.", "At Y, Zn1 and Zn2, a coarser mesh of k-points may change the gradient by up to a quarter, or by 0.04 × 10²¹ V/m² where it is small."]}, "run_times": {"this_property": ["r²SCAN single point with electric field gradients, 2 runs (19 atoms): 28 s (400 k-points) and 30 s (720 k-points) on 16 vCPUs (Intel Xeon).", "r²SCAN single point (19 atoms, 400 k-points): 32 s on 16 vCPUs (Intel Xeon).", "Together these used 24 vCPU-minutes."]}}